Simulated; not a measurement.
{"formula": "Sr9CaSi6", "space_group": "I4/m", "property": "Bader charges", "method": {"name": "r²SCAN, with Bader's analysis of the density", "program": "our DFT code", "known_error": "In our tests on over 100 crystals, our DFT code's and VASP's mean charges of an element differed by 0.01 e in the median, and by about 0.3 e at most, in perchlorates, where our DFT code's match a calculation with all the electrons."}, "notes": ["Sites are numbered by element in the order of the structure's list, and are given only where an element's atoms differ by 0.05 e or more.", "A Bader charge is not an oxidation state: in a salt it's usually smaller, and in an alloy it also counts how the atoms share the space.", "Our own script averages the atoms' charges, and gives any maximum of the density on a bond between two like atoms of a non-metal or metalloid to those atoms.", "Electrons between the atoms, as in an electride, count as an atom's unless the density has a maximum there."], "values": {"mean_charges_e": {"Sr": 1.27, "Ca": 1.29, "Si": -2.12}, "charges_of_unlike_sites_e": {"Si1": -2.56, "Si2": -1.9}, "mean_basin_volumes_Å3": {"Sr": 23.4, "Ca": 16.8, "Si": 47.1}}, "structure": {"cell": {"a": 8.023, "c": 15.843}, "sites": [["Sr", "2a", 0, 0, 0], ["Sr", "16i", 0.1795, 0.3158, 0.3611], ["Ca", "2b", 0, 0, 0.5], ["Si", "4e", 0, 0, 0.2492], ["Si", "8h", 0.1121, 0.3945, 0]], "relaxed_in": "r²SCAN", "starting_structure": "a calculated one from the Materials Project"}, "ground_state": {"method": "r²SCAN", "program": "our DFT code", "energy_above_hull_meV_per_atom": 7, "magnetic_order": "none"}, "run_times": {"this_property": ["Our DFT code, r²SCAN single point with Bader charges (16 atoms, 200 k-points): 18 s on 16 vCPUs (AMD EPYC)."]}}